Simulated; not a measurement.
{"formula": "La2ScPt4Zn3", "space_group": "P-4m2", "property": "relaxed structure and formation energy", "method": {"name": "r²SCAN", "program": "our DFT code", "known_error": "On alloys and other crystals with few anions or none in our tests, it missed measured formation enthalpies by 0.05 eV per atom and volumes by 1.5% on average. Its competing phases and elements may have used any of our builds. Put on one zero, their energies agreed within 0.13 meV per atom in nine of ten, but about one magnetic run in fifty ended in another state."}, "notes": ["A learned potential took the relaxation's first steps, and DFT finished it. No distortion of lower symmetry was looked for, except any that an order of spins or orbitals brings, so the crystal may be unstable against one.", "The values with spin–orbit coupling rest on a further run, with no atom moved. All the others leave it out. In our tests on six compounds, our DFT code and VASP differed by 0.01 eV per atom on average in the coupling's effect on the formation energy.", "The hull is built from a list of measured and predicted phases of these elements, in the same method. Most of those were relaxed by a learned potential and then loosely by DFT, which in a few left the potential's cell as it was.", "In our tests the cohesive energies of 22 transition metals missed by 0.4 eV per atom on average, and a compound carries its elements' errors in proportion.", "The states at the Fermi level are averaged over about 0.1 eV.", "A label such as Pt1 counts that element's sites, in the structure's order.", "Our list of phases has no other structure of this formula, so none was compared."], "structure": {"cell": {"a": 4.189, "c": 11.337}, "sites": [["La", "2g", 0, 0.5, 0.2686], ["Sc", "1a", 0, 0, 0], ["Pt", "1c", 0.5, 0.5, 0.5], ["Pt", "1d", 0, 0, 0.5], ["Pt", "2g", 0, 0.5, 0.851], ["Zn", "1b", 0.5, 0.5, 0], ["Zn", "2g", 0, 0.5, 0.6258]], "relaxed_in": "r²SCAN", "before_relaxation": {"source": "a calculated one from the Alexandria database", "space_group": "P-4m2", "cell": {"a": 4.185, "c": 11.547}, "sites": [["La", "2g", 0, 0.5, 0.2665], ["Sc", "1a", 0, 0, 0], ["Pt", "1c", 0.5, 0.5, 0.5], ["Pt", "1d", 0, 0, 0.5], ["Pt", "2g", 0, 0.5, 0.8501], ["Zn", "1b", 0.5, 0.5, 0], ["Zn", "2g", 0, 0.5, 0.6277]]}}, "values": {"formation_energy_eV_per_atom": -0.951, "energy_above_hull_meV_per_atom": 71, "cohesive_energy_eV_per_atom": 4.85, "band_gap_eV": 0.0, "states_at_fermi_level_per_eV_per_atom": 0.49, "unenhanced_sommerfeld_coefficient_mJ_per_K2_per_mol_of_atoms": 1.15, "density_g_per_cm3": 10.85, "volume_Å3_per_atom": 19.89, "magnetic_order": "none", "formation_energy_with_spin_orbit_eV_per_atom": -0.932, "band_gap_with_spin_orbit_eV": 0.0, "states_at_fermi_level_with_spin_orbit_per_eV_per_atom": 0.49, "dimensions_of_bonding": 3, "is_polar": false, "nearest_neighbours_Å": {"Pt–Zn": 2.53, "Sc–Pt": 2.69, "La–Zn": 3.2}, "neighbours": {"La": "6 Zn (4 at 3.20 and 2 at 3.70 Å), 8 Pt (4 at 3.26 and 4 at 3.36 Å) and 2 Sc at 3.70 Å", "Sc": "4 Pt at 2.69 Å, 4 Zn at 2.96 Å and 4 La at 3.70 Å", "Pt1 and Pt2": "4 Zn at 2.53 Å, 4 Pt at 2.96 Å and 4 La at 3.36 Å [distorted cuboctahedron]", "Pt3": "3 Zn (1 at 2.55 and 2 at 2.69 Å), 2 Sc at 2.69 Å and 4 La at 3.26 Å", "Zn1": "4 Pt at 2.69 Å, 4 Sc at 2.96 Å and 4 La at 3.70 Å", "Zn2": "5 Pt (4 at 2.53 and 1 at 2.55 Å) and 4 La at 3.20 Å"}, "lowest_mixture_of_other_formulas": [{"formula": "La3Pt4Zn4", "space_group": "Immm", "share_of_atoms": 0.733, "formation_energy_eV_per_atom": -0.963, "structure_is_from": "the Materials Project"}, {"formula": "ScPt", "space_group": "Cmcm", "share_of_atoms": 0.133, "formation_energy_eV_per_atom": -1.32, "structure_is_from": "OQMD"}, {"formula": "ScPt2Zn", "space_group": "I4/mmm", "share_of_atoms": 0.133, "formation_energy_eV_per_atom": -1.048, "structure_is_from": "OQMD"}], "energy_above_that_mixture_meV_per_atom": 71}, "notes_on_the_results": {"notes": ["The formation energy is relative to double hcp La, hcp Sc (ferromagnetic in r²SCAN, unlike the real metal; the moments lower that metal by about 40 meV per Sc atom), fcc Pt and hcp Zn.", "The ScPt in the mixture lies 15 meV per atom below a measured form, which is in space group Pm-3m (COD 1523662).", "No lower state came from starting with parallel spins."]}, "run_times": {"relaxation_and_ground_state": ["The learned potential PET-MAD, first guess at the structure, which DFT may not use (10 atoms): 10 s on 4 vCPUs (Intel Xeon).", "Our DFT code, r²SCAN single point, 5 runs (10 atoms): from 20 s (50 k-points, spin-polarised) to 37 s (432 k-points) on 4 vCPUs (Intel Xeon), summing to 2.3 min.", "Our DFT code, r²SCAN relaxation, 2 runs (10 atoms): 8 s (196 k-points, 5 steps) and 28 s (432 k-points, 4 steps) on 16 vCPUs.", "Our DFT code, r²SCAN single point with band energies (10 atoms, 256 k-points, bands at 121 k-points): 16 s on 16 vCPUs (Intel Xeon).", "Our DFT code, r²SCAN single point with density of states (10 atoms, 147 k-points, 1,176-point k-mesh for the density of states): 25 s on 16 vCPUs (Intel Xeon).", "Our DFT code, r²SCAN+SOC single point with density of states (10 atoms, 147 k-points, 1,176-point k-mesh for the density of states): 57 s on 16 vCPUs (Intel Xeon).", "Together these used 46 vCPU-minutes."]}}